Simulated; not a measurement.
{"formula": "K3GaCl6", "space_group": "Cmc2_1", "property": "electric field gradients and quadrupole couplings", "method": {"name": "r²SCAN+rVV10", "program": "dft", "known_error": "In our tests on 74 crystals, 83 quadrupole couplings of various elements lay typically 10% from the measured ones, and within 25% four times in five, though small ones can be far off."}, "notes": ["The gradients are for atoms at rest. Vzz is the tensor's principal value of largest size. A coupling is the size of eQVzz/h, for the isotope's tabulated quadrupole moment Q (Stone, IAEA, INDC(NDS)-0833, 2021). A site's number counts its element's sites in the structure's order.", "The remaining notes are on the crystal's structure and ground state.", "The gap of a halide in r²SCAN+rVV10 is typically 25 to 35% too narrow, by our tests."], "caution": "Some of these results are doubtful; see the notes after them.", "values": {"sites": {"K1": {"Vzz_1e21_V_per_m2": 2.44, "asymmetry": 0.72, "isotope": "39K", "quadrupole_coupling_size_MHz": 3.56, "highest_NQR_line_MHz": 1.93}, "K2": {"Vzz_1e21_V_per_m2": 1.64, "asymmetry": 0.17, "isotope": "39K", "quadrupole_coupling_size_MHz": 2.39, "highest_NQR_line_MHz": 1.2}, "Ga": {"Vzz_1e21_V_per_m2": -1.99, "asymmetry": 0.43, "isotope": "69Ga", "quadrupole_coupling_size_MHz": 8.23, "highest_NQR_line_MHz": 4.24}, "Cl1": {"Vzz_1e21_V_per_m2": 18.7, "asymmetry": 0.09, "Vzz_axis": "along c (towards a neighbouring Ga)", "isotope": "35Cl", "quadrupole_coupling_size_MHz": 36.9, "highest_NQR_line_MHz": 18.5}, "Cl2": {"Vzz_1e21_V_per_m2": 15.8, "asymmetry": 0.09, "Vzz_axis": "towards a neighbouring Ga", "isotope": "35Cl", "quadrupole_coupling_size_MHz": 31.2, "highest_NQR_line_MHz": 15.6}, "Cl3": {"Vzz_1e21_V_per_m2": 17.1, "asymmetry": 0.14, "Vzz_axis": "towards a neighbouring Ga", "isotope": "35Cl", "quadrupole_coupling_size_MHz": 33.7, "highest_NQR_line_MHz": 16.9}, "Cl4": {"Vzz_1e21_V_per_m2": 0.69, "asymmetry": 0.88, "Vzz_axis": "at 57° to its shortest bond (to K)", "isotope": "35Cl", "quadrupole_coupling_size_MHz": 1.37, "highest_NQR_line_MHz": 0.767}}}, "structure": {"cell": {"a": 12.247, "b": 14.336, "c": 7.132}, "sites": [["K", "4a", 0, 0.0614, 0], ["K", "8b", 0.1931, 0.4028, 0.1303], ["Ga", "4a", 0, 0.3049, 0.7008], ["Cl", "4a", 0, 0.3018, 0.3966], ["Cl", "4a", 0, 0.4494, 0.8082], ["Cl", "8b", 0.1412, 0.2354, 0.8262], ["Cl", "8b", 0.1738, 0.0555, 0.2958]], "relaxed_in": "r²SCAN+rVV10", "starting_structure": "a calculated one from the Alexandria database"}, "ground_state": {"method": "r²SCAN+rVV10", "program": "dft", "energy_above_hull_meV_per_atom": 77, "magnetic_order": "none"}, "notes_on_the_results": {"notes": ["By Löwdin's projections, Cl1's p orbital along the axis of Vzz holds 1.62 electrons, and the two across it 1.92 each on average; Cl2's p orbital along the axis of Vzz holds 1.64 electrons, and the two across it 1.92 each on average; Cl3's p orbital along the axis of Vzz holds 1.63 electrons, and the two across it 1.92 each on average. These counts move charge from anions to cations, so they compare only between sites with like neighbours, and to about 0.03 electron. In our tests such counts followed large changes of a gradient, but not always those of about 10%.", "Where the asymmetry is near 1, Vzz's sign and axis say little."]}, "run_times": {"this_property": ["r²SCAN+rVV10 single point with electric field gradients (20 atoms, 64 k-points): 9 s on 16 vCPUs (AMD EPYC).", "r²SCAN+rVV10 single point (20 atoms, 64 k-points): 16 s on 16 vCPUs (AMD EPYC).", "Together these used 6.7 vCPU-minutes."]}}